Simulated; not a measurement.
{"formula": "Ca5Mg", "space_group": "Cmmm", "property": "electric field gradients and quadrupole couplings", "method": {"name": "r²SCAN", "program": "dft", "known_error": "In our tests on 74 crystals, 83 quadrupole couplings of various elements lay typically 10% from the measured ones, and within 25% four times in five, though small ones can be far off."}, "notes": ["The gradients are for atoms at rest. Vzz is the tensor's principal value of largest size. A coupling is the size of eQVzz/h, for the isotope's tabulated quadrupole moment Q (Stone, IAEA, INDC(NDS)-0833, 2021). A site's number counts its element's sites in the structure's order."], "caution": "Some of these results are doubtful; see the notes after them.", "structure": {"cell": {"a": 5.343, "b": 15.989, "c": 5.455}, "sites": [["Ca", "2a", 0, 0, 0], ["Ca", "4i", 0, 0.3378, 0], ["Ca", "4j", 0, 0.1581, 0.5], ["Mg", "2c", 0.5, 0, 0.5]], "relaxed_in": "r²SCAN", "starting_structure": "a calculated one from the Alexandria database"}, "values": {"sites": {"Ca1": {"Vzz_1e21_V_per_m2": 0.09, "asymmetry": 0.98, "isotope": "43Ca", "quadrupole_coupling_size_MHz": 0.085, "highest_NQR_line_MHz": 0.016}, "Ca2": {"Vzz_1e21_V_per_m2": 0.22, "asymmetry": 0.44, "isotope": "43Ca", "quadrupole_coupling_size_MHz": 0.215, "highest_NQR_line_MHz": 0.045}, "Ca3": {"Vzz_1e21_V_per_m2": -0.08, "asymmetry": 0.8, "isotope": "43Ca", "quadrupole_coupling_size_MHz": 0.08, "highest_NQR_line_MHz": 0.016}, "Mg": {"Vzz_1e21_V_per_m2": 0.04, "asymmetry": 0.13, "Vzz_axis": "along b", "isotope": "25Mg", "quadrupole_coupling_size_MHz": 0.21, "highest_NQR_line_MHz": 0.063}}}, "ground_state": {"method": "r²SCAN", "program": "dft", "energy_above_hull_meV_per_atom": 35, "magnetic_order": "none"}, "notes_on_the_results": {"notes": ["At Mg, a coarser mesh of k-points changes the gradient by 28%.", "At Ca1, Ca2 and Ca3, a coarser mesh of k-points may change the gradient by up to a quarter, or by 0.04 × 10²¹ V/m² where it is small.", "Where the asymmetry is near 1, Vzz's sign and axis say little.", "The remaining notes are on the crystal's structure and ground state.", "The crystal's relaxation moved far from the starting structure."]}, "run_times": {"this_property": ["r²SCAN single point with electric field gradients (6 atoms, 1,728 k-points): 6 s on 16 vCPUs (AMD EPYC).", "r²SCAN single point with electric field gradients (6 atoms, 768 k-points): 22 s on 4 vCPUs (Intel Xeon).", "Together these used 3.1 vCPU-minutes."]}}